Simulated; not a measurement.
{"formula": "Na3Bi2ScS6", "space_group": "C2/m", "property": "refractive index and optical absorption", "method": {"name": "r²SCAN with spin–orbit coupling, by independent particles, with the shift that would give HSE06's gap without the coupling, and without excitons, local fields or phonons", "program": "dft", "known_error": "In our tests it missed 15 measured gaps of compounds of Tl, Pb or Bi by 0.4 eV on average, mostly too low, and eight refractive indices were 4% too high."}, "notes": ["Each transition is smeared by 0.1 eV, which limits how well an onset is placed.", "The remaining notes are on the crystal's structure and ground state.", "Without spin–orbit coupling, the gap in r²SCAN of a compound of Pb, Bi or Po can be far wider than the real one, as it is in PbTe and Bi₂Te₃.", "With spin–orbit coupling a gap in r²SCAN is usually too narrow, so it needn't be nearer the real one than the gap without."], "values": {"refractive_index_at_long_wavelengths": 2.81, "electronic_permittivity": 7.88, "refractive_index_at_589_nm": 3.33, "refractive_index_at_589_nm_by_polarisation": {"perpendicular to the ab plane": 2.87, "along a": 3.54, "along b": 3.55}, "birefringence_at_long_wavelengths": 0.346, "birefringence_at_589_nm": 0.679, "abbe_number": null, "onset_of_direct_absorption_at_1_per_μm_eV": 2.31, "onset_above_band_gap_eV": 0.32, "onset_of_direct_absorption_at_10_per_μm_eV": 2.43, "direct_absorption_at_589_nm_per_μm": 0, "efficiency_of_an_ideal_solar_cell_0.5_μm_thick_by_direct_absorption_percent": 14.4}, "structure": {"cell": {"a": 6.874, "b": 11.914, "c": 7.035, "beta": 109.12}, "sites": [["Na", "2a", 0, 0, 0], ["Na", "4g", 0, 0.3289, 0], ["Bi", "4h", 0, 0.166, 0.5], ["Sc", "2d", 0, 0.5, 0.5], ["S", "4i", 0.2637, 0, 0.7285], ["S", "8j", 0.2334, 0.3435, 0.7297]], "relaxed_in": "r²SCAN", "starting_structure": "a calculated one from the Alexandria database"}, "ground_state": {"method": "r²SCAN", "program": "dft", "energy_above_hull_meV_per_atom": 10, "magnetic_order": "none"}, "notes_on_the_results": {"notes": ["Every transition is moved up by 0.32 eV, which without the coupling would make the least direct gap 2.77 eV, as in HSE06. The coupling narrows r²SCAN's least direct gap by 0.57 eV, to 1.88 eV, which the shift makes 2.20 eV. It narrows r²SCAN's band gap by 0.57 eV, and the same change turns the 2.56 eV in HSE06 into 1.99 eV.", "The polarisations' onsets lie close together: their spread, from where one reaches 1 per μm to where all do, is 0.06 eV.", "Up to 9 eV, the mean ε₂, smoothed by 0.1 eV, has peaks of 7.7 at 2.6 eV, 11 at 3.5 eV and 11 at 5.8 eV.", "The mean index rises by 0.7772 from 656 to 486 nm, for an Abbe number of 3.0, which doesn't count, since the crystal absorbs at or near those wavelengths.", "Sunlight (AM1.5G) offers 14.8 mA/cm² above the band gap of 1.99 eV, of which a film 500 nm thick on a mirror, with no reflection at its front, absorbs 9.3 by direct transitions. With only the radiative loss of a perfect absorber with that gap, a film's efficiency would be 14.4%.", "Without the coupling, by the same functional and shift, absorption would reach 1 per μm at 3.00 eV, which is 0.44 eV above its band gap of 2.56 eV; the spread between polarisations would be 0.13 eV; the index at 589 nm would be 2.98; the Abbe number would be 7.0; a film's efficiency would be 4.2%."]}, "run_times": {"this_property": ["r²SCAN single point (12 atoms, 36 k-points): 20 s on 4 vCPUs (Intel Xeon).", "HSE06 single point with band energies (12 atoms, 36 k-points, bands at 5 k-points): 31 s on 16 vCPUs (Intel Xeon).", "r²SCAN+SOC single point with band energies (12 atoms, 36 k-points, with a search for the band edges over many further k-points): 12 s on 16 vCPUs (Intel Xeon).", "r²SCAN+SOC single point with independent-particle optics (12 atoms, 60 k-points, 1,620-point k-mesh for the optics, 218 bands): 10 min on 16 vCPUs (Intel Xeon).", "r²SCAN single point with independent-particle optics (12 atoms, 60 k-points, 1,620-point k-mesh for the optics, 109 bands): 81 s on 16 vCPUs (Intel Xeon).", "r²SCAN single point with independent-particle optics (12 atoms, 4×4×4 k-mesh, 109 bands, k·p interpolation between the k-points): 2.6 min on 4 vCPUs (Intel Xeon).", "Together these used 3.5 vCPU-hours."]}}